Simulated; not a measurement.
{"formula": "C15H16N2O3", "space_group": "P-1", "property": "band gap", "method": {"name": "HSE06, without phonons or spin–orbit coupling, but for the values that name the coupling", "program": "dft", "known_error": "In our tests on crystals of molecules or rare-gas atoms, HSE06's gap was 2 to 4.6 eV narrower than our G₀W₀'s and 3.8 narrower than one measured band gap, though 0.3 above one edge of absorption."}, "notes": ["Coordinates of k are in the reciprocal axes of the conventional cell."], "structure": {"cell": {"a": 7.828, "b": 8.194, "c": 11.063, "alpha": 98.81, "beta": 111.81, "gamma": 96.19}, "sites": [["C", "2i", 0.0069, 0.0558, 0.3199], ["C", "2i", 0.0132, 0.8235, 0.758], ["C", "2i", 0.1489, 0.0324, 0.6715], ["C", "2i", 0.1626, 0.8608, 0.075], ["C", "2i", 0.1675, 0.6279, 0.4495], ["C", "2i", 0.1914, 0.7916, 0.8247], ["C", "2i", 0.2051, 0.6964, 0.027], ["C", "2i", 0.2324, 0.5728, 0.099], ["C", "2i", 0.2599, 0.5184, 0.8589], ["C", "2i", 0.2712, 0.4119, 0.0548], ["C", "2i", 0.2847, 0.3934, 0.9279], ["C", "2i", 0.3258, 0.9984, 0.7393], ["C", "2i", 0.3483, 0.8765, 0.8158], ["C", "2i", 0.3787, 0.6431, 0.3302], ["C", "2i", 0.4889, 0.2911, 0.4304], ["H", "2i", 0.0134, 0.8626, 0.0254], ["H", "2i", 0.0573, 0.6294, 0.3546], ["H", "2i", 0.1057, 0.2432, 0.2303], ["H", "2i", 0.1451, 0.0303, 0.374], ["H", "2i", 0.1344, 0.1286, 0.613], ["H", "2i", 0.147, 0.5045, 0.474], ["H", "2i", 0.1596, 0.723, 0.527], ["H", "2i", 0.1966, 0.8798, 0.1813], ["H", "2i", 0.2394, 0.9656, 0.0551], ["H", "2i", 0.2765, 0.509, 0.7654], ["H", "2i", 0.3203, 0.2793, 0.8879], ["H", "2i", 0.3663, 0.3224, 0.4461], ["H", "2i", 0.4459, 0.0698, 0.7332], ["H", "2i", 0.4846, 0.8444, 0.8662], ["H", "2i", 0.4633, 0.1567, 0.3879], ["H", "2i", 0.487, 0.6408, 0.6406], ["O", "2i", 0.2133, 0.6005, 0.2196], ["O", "2i", 0.2921, 0.3007, 0.1226], ["O", "2i", 0.4688, 0.3371, 0.677], ["N", "2i", 0.2166, 0.6659, 0.9048], ["N", "2i", 0.3497, 0.664, 0.4435]], "relaxed_in": "r²SCAN+rVV10", "starting_structure": "a measured one from the Crystallography Open Database"}, "values": {"band_gap_eV": 4.16, "gap_type": "indirect, but nearly direct", "valence_top_at": "zone-boundary point k = (0, 0.5, −0.5)", "conduction_bottom_at": "zone-boundary point k = (0, 0, 0.5)", "least_direct_gap_eV": 4.19, "least_direct_gap_at": "zone-boundary point k = (0, 0, 0.5)", "band_gap_with_spin_orbit_eV": 4.16}, "ground_state": {"method": "r²SCAN+rVV10", "program": "dft", "energy_above_hull_meV_per_atom": 193, "band_gap_eV": 3.37, "magnetic_order": "none"}, "notes_on_the_results": {"notes": ["Spin–orbit coupling doesn't change the gap in r²SCAN on this structure, and so is taken not to change HSE06's.", "The remaining notes are on the crystal's structure and ground state.", "Its volume ends 5% smaller than in the measured structure from which it began. The calculation leaves out thermal and zero-point expansion."]}, "run_times": {"this_property": ["HSE06 single point with band energies (72 atoms, 12 k-points, bands at 7 k-points): 51 s on 32 vCPUs (Intel Xeon).", "r²SCAN single point, 2 runs (72 atoms): 15 s (18 k-points) and 40 s (72 k-points) on 16 vCPUs (Intel Xeon).", "r²SCAN single point with band energies, 2 runs (72 atoms, 18 k-points): 40 s (bands at 39 k-points) and 46 s (bands at 95 k-points) on 16 vCPUs (Intel Xeon).", "r²SCAN+SOC single point with band energies (72 atoms, 18 k-points, with a search for the band edges over many further k-points): 31 s on 16 vCPUs (Intel Xeon).", "Together these used 73 vCPU-minutes.", "Of these, the runs added for a study of the band edges with spin–orbit coupling (methods run: r²SCAN, r²SCAN+SOC) used 46 vCPU-minutes.", "A calculation may also rest on runs that weren't added for it."]}}